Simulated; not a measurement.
{"formula": "LaGaO3", "space_group": "Pnma", "property": "the elastic constants, and the bulk, shear and Young's moduli", "method": {"name": "small strains, starting from the crystal as relaxed in RPBE", "program": "our DFT code", "run_in": "RPBE", "as_run": ["Our DFT code strained the relaxed crystal, in RPBE."], "in_general": "The cell is strained slightly along each independent direction, its atoms are relaxed, and the elastic constants are read from the stresses, in the ground state's own method and magnetic order. The moduli are Hill's means for a dense polycrystal at 0 K. They say how a perfect crystal gives at first, and nothing of when it yields or breaks. Our DFT code, VASP or ABINIT gives the forces and stresses, and our own scripts fit the constants to them. Outside our DFT code they also relax the atoms, and they correct VASP's stress for its cutoff."}, "notes": ["Our DFT code strained the relaxed crystal, in RPBE."], "structure": {"cell": {"a": 5.653, "b": 7.955, "c": 5.599}, "sites": [["La", "4c", 0.0369, 0.25, 0.4913], ["Ga", "4a", 0, 0, 0], ["O", "4c", -0.0179, 0.25, 0.9209], ["O", "8d", 0.2131, 0.5426, 0.7145]], "relaxed_in": "RPBE", "starting_structure": "a measured one from the Crystallography Open Database"}, "values": {"bulk_modulus_in_GPa": 141, "shear_modulus_in_GPa": 70, "Young's_modulus_in_GPa": 181}, "notes_on_the_results": {"notes": ["Elastic constants in GPa (atoms relaxed under strains of about 1%, x along a and y in the plane of a and b): C₁₁ = 201, C₁₂ = 94.8, C₁₃ = 90.9, C₂₂ = 218, C₂₃ = 115, C₃₃ = 262, C₄₄ = 81.0, C₅₅ = 58.1, C₆₆ = 91.8.", "A polycrystal, by Hill's mean: bulk modulus 141 GPa, shear modulus 70.2 GPa, Young's modulus 181 GPa, Poisson's ratio 0.29."]}, "run_times": {"this_calculation": ["Our DFT code, RPBE relaxation in a fixed cell for the elastic constants, 6 runs (20 atoms, 72 k-points): from 15 s (6 steps) to 31 s (5 steps) on 16 vCPUs, summing to 2.3 min.", "Our DFT code, RPBE relaxation in a fixed cell for the elastic constants (20 atoms, 72 k-points, 3 steps): 23 s on 4 vCPUs (AMD EPYC).", "Together these used 38 vCPU-minutes."]}}